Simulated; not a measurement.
{"what": "The passage of one Pt atom through monolayer GaSe with one Se vacancy in the upper face.", "series": ["Metals through monolayer GaSe with one Se vacancy in the upper face (the metal changes)", "Pt through openings in monolayer GaSe (the opening changes)", "Pt through sheets with one chalcogen vacancy in the upper face (the sheet changes)"], "method": "Plane-wave PAW DFT in our DFT code, with a smooth cutoff about 570 eV, Gaussian smearing of 0.01 eV, a dipole correction and a search for lower electronic states at each minimum and top. Structures, and every value that names no other method, are from r²SCAN+rVV10 on Γ alone, at its own lattice constant. The values of HSE06+rVV10, rev-vdW-DF2, RPBE are single points at those structures, and not their own minima or saddles. HSE06's rVV10 has our DFT code's own fitted damping. RPBE has no dispersion. Each value under energies includes the change that r²SCAN+rVV10 gave on a Γ-centred 3×3 k-mesh. The periodic cell is neutral, with one guest, and the sheet free-standing, with no substrate, metal film or field. Energies are static, with no zero-point or thermal terms, and with collinear spin and no spin–orbit coupling.", "search": "The learned potential PET-MAD-S 1.6 proposed the structures: it dropped the atom on up to ten spots of each face (or of one, where they're alike) and put it at 16 random places in the sheet, all within 2.8 Å of the defect's middle, and relaxed 5 ways through, of which 1 had its minima relaxed in DFT. The minima and tops given here were then relaxed in r²SCAN+rVV10, with every atom free and the cell fixed, the tops by a climbing elastic band. The atom was also dropped into the widest channel in r²SCAN+rVV10 itself. The path is the lowest over all those hops, which may be joined through copies by symmetry. Hops that looked far lower than the highest weren't climbed. No path was tried on which the atom stays behind in place of one of the sheet's, so a lower route may exist.", "lab_check": "The barriers are unchecked, as we found no measured one for a metal's passage through a known opening. Against related measurements, mostly on supported sheets or bulk crystals, r²SCAN+rVV10 missed two of our marks. Taking a top under the free atom's energy plus 0.3 eV as passable, it gave 4 of 5 reported outcomes (3 of them inferred with DFT's help), but not the only one that was blocked, Au at bilayer silica. For K on graphene it gave a binding 46% (0.46 eV) stronger, and a height just over 7% lower, than those on graphite, against marks of 25% and 7%. It met our marks on 6 bond lengths in graphene's holes (1.2% off on average; 4 are EXAFS fits of N-doped carbon powders) and on adatoms' sites and magnetism (5 of 6 right, but not Co's site).", "known_errors": "The search can miss a lower path or minimum. A second one, with other random starts and twice the effort, moved 5 of 58 random cases' barriers by over 0.1 eV: one down by 0.4 eV (53%), and four up by 8 to 14%. Another learned potential led DFT to a barrier over 0.1 eV lower in 2 of 27 (by 4 to 5%), and to such a deeper minimum in 1 of 28 (by 7% of its binding). Cells about twice as large moved 10 barriers by 0.05 eV on average (1.5% of their mean, but 45% of the smallest), and their binding energies by up to 7%, though the cases that depend most on the k-mesh weren't among them. In 4 cases VASP, on the same structures, differed by up to 0.02 eV in the barrier (at most 8%) and up to 0.13 eV in the binding energy (29% of that one).", "definitions": "A minimum counts if the guest has pulled none of the sheet's atoms from its place and lies within 3.6 Å of the defect's axis, or else only where no other was found. A landing is the lowest such one that an atom dropped from that side relaxed into, which can lie within the sheet, or at which the proposed paths stopped at over 2.9 Å from the middle on that side, if the way from there has the same top. A barrier is the path's top over that landing, so it leaves out the energy to get away again afterwards. The binding energy is the free atom's and the empty sheet's, less that of the deepest minimum that counts, which needn't lie on the path. A height is over the sheet's middle plane, as that lies about the atom. The solid metal is fcc Pt. An atom is out of its place if it has lost over half of its bonds or, except at a landing, if the guest has taken its site. Such exchanges weren't searched for, and can lie much deeper.", "empty_sheet": {"cell": "Ga32Se31", "unstrained_lattice_constant_A": 3.751, "faces_are_alike": false, "widest_straight_channel_radius_to_the_nuclei_A": 2.03, "cell_moment_muB": {"r²SCAN+rVV10": 0.0, "HSE06+rVV10": 0.0, "rev-vdW-DF2": 0.0, "RPBE": 0.0}, "highest_filled_and_lowest_empty_level_from_the_upper_vacuum_eV": {"r²SCAN+rVV10": [-5.81, -3.96], "HSE06+rVV10": [-6.02, -3.8]}, "about": "This is the lowest form that was found from starts near the plain cut. One whose atoms have hopped to other sites could be lower.", "largest_move_as_the_opening_relaxed_A": 0.32}, "free_atom_moment_muB": {"r²SCAN+rVV10": 2.0, "HSE06+rVV10": 2.0, "rev-vdW-DF2": 2.0, "RPBE": 2.0}, "outcome": "A trap lies on the path, out of which the atom has to climb about 3.7 eV in r²SCAN+rVV10, more than the barrier from above. On the way from below the atom meets a trap, out of which it has to climb about 1.9 eV in r²SCAN+rVV10, more than the barrier from that side.", "energies": {"barrier_from_above_eV": {"r²SCAN+rVV10": 3.29, "HSE06+rVV10": 3.06, "rev-vdW-DF2": 2.83, "RPBE": 2.87}, "barrier_from_below_eV": {"r²SCAN+rVV10": 0.36, "HSE06+rVV10": 0.33, "rev-vdW-DF2": 0.26, "RPBE": 0.29}, "binding_energy_eV": {"r²SCAN+rVV10": 7.48, "HSE06+rVV10": 7.31, "rev-vdW-DF2": 7.0, "RPBE": 6.13}, "top_over_the_free_atom_eV": {"r²SCAN+rVV10": -3.71, "HSE06+rVV10": -3.5, "rev-vdW-DF2": -3.71, "RPBE": -2.7}, "top_over_the_deepest_minimum_eV": {"r²SCAN+rVV10": 3.77, "HSE06+rVV10": 3.81, "rev-vdW-DF2": 3.29, "RPBE": 3.43}, "deepest_minimum_over_the_solid_metal_eV": {"r²SCAN+rVV10": -1.37}, "top_over_the_solid_metal_eV": {"r²SCAN+rVV10": 2.4}}, "landing_from_above": {"nearest_neighbours_A": {"Ga": [2.4, 2.41, 2.41]}, "guest_hirshfeld_moment_muB": 0.0, "guest_bader_charge_e": -0.71, "largest_move_of_a_sheet_atom_A": 0.23, "cell_moment_muB": {"r²SCAN+rVV10": 0.0, "HSE06+rVV10": 0.0, "rev-vdW-DF2": 0.0, "RPBE": 0.0}, "highest_filled_and_lowest_empty_level_from_the_upper_vacuum_eV": {"r²SCAN+rVV10": [-6.03, -3.55], "HSE06+rVV10": [-6.31, -3.42]}}, "landing_from_below": {"nearest_neighbours_A": {"Ga": [2.34, 2.61, 2.67], "Se": [2.4, 2.42]}, "guest_hirshfeld_moment_muB": 0.0, "guest_bader_charge_e": -0.45, "sheet_bonds_opened": ["Ga–Se from 2.46 to 3.30 Å", "Ga–Se from 2.46 to 3.46 Å"], "largest_move_of_a_sheet_atom_A": 0.66, "cell_moment_muB": {"r²SCAN+rVV10": 0.0, "HSE06+rVV10": 0.0, "rev-vdW-DF2": 0.0, "RPBE": 0.0}, "highest_filled_and_lowest_empty_level_from_the_upper_vacuum_eV": {"r²SCAN+rVV10": [-5.71, -4.15], "HSE06+rVV10": [-6.06, -4.02]}}, "top_of_the_path": {"nearest_neighbours_A": {"Ga": [2.39, 2.41, 2.43], "Se": [2.52, 2.57]}, "guest_hirshfeld_moment_muB": 0.0, "guest_bader_charge_e": -0.5, "sheet_bonds_opened": ["Ga–Se from 2.46 to 3.30 Å"], "largest_move_of_a_sheet_atom_A": 0.57, "cell_moment_muB": {"r²SCAN+rVV10": 0.0, "HSE06+rVV10": 0.0, "rev-vdW-DF2": 0.0, "RPBE": 0.0}, "highest_filled_and_lowest_empty_level_from_the_upper_vacuum_eV": {"r²SCAN+rVV10": [-5.72, -4.17], "HSE06+rVV10": [-5.97, -4.03]}, "energy_of_bending_the_sheet_alone_eV": 1.98}, "structures": {"about": "Cartesian positions in Å, from r²SCAN+rVV10, of the guest and of 24 of the sheet's atoms about its way.", "cell": [[15.003, 0.0, 0.0], [-7.501, 12.993, 0.0], [0.0, 0.0, 19.0]], "empty": ["Ga -1.61 0.93 1.16", "Ga -1.81 1.04 -1.29", "Se 0.00 0.00 -2.59", "Ga -3.73 4.29 1.24", "Se -1.82 3.13 2.33", "Se -1.87 3.25 -2.37", "Ga 0.00 -1.85 1.16", "Ga 0.00 -2.09 -1.29", "Se 1.80 -3.14 2.33", "Se 1.88 -3.25 -2.37", "Ga 1.61 0.93 1.16", "Ga 1.81 1.04 -1.29", "Se 3.62 0.01 2.33", "Se 3.75 -0.01 -2.37", "Ga 0.00 4.33 1.22", "Ga 0.00 4.34 -1.21", "Se 1.82 3.13 2.33", "Se 1.87 3.25 -2.37", "Ga 3.73 4.29 1.24", "Ga 3.75 4.32 -1.19", "Se -3.62 0.01 2.33", "Se -3.75 -0.01 -2.37", "Se -1.80 -3.14 2.33", "Se -1.88 -3.25 -2.37"], "landing_from_above": ["Pt 0.00 0.00 2.37", "Ga -1.81 1.04 1.17", "Ga -1.86 1.08 -1.26", "Se 0.00 0.00 -2.45", "Ga -3.74 4.32 1.23", "Se -1.86 3.22 2.37", "Se -1.88 3.26 -2.38", "Ga 0.00 -2.09 1.17", "Ga 0.00 -2.15 -1.26", "Se 1.86 -3.22 2.37", "Se 1.89 -3.25 -2.38", "Ga 1.81 1.04 1.17", "Ga 1.86 1.07 -1.27", "Se 3.71 0.00 2.37", "Se 3.76 -0.01 -2.38", "Ga 0.00 4.33 1.22", "Ga 0.00 4.33 -1.21", "Se 1.86 3.21 2.37", "Se 1.88 3.26 -2.38", "Ga 3.74 4.32 1.23", "Ga 3.75 4.33 -1.20", "Se -3.71 0.00 2.37", "Se -3.76 0.00 -2.38", "Se -1.85 -3.22 2.37", "Se -1.88 -3.26 -2.38"], "landing_from_below": ["Pt -0.55 1.87 -2.35", "Ga -1.59 0.63 1.44", "Ga -2.10 0.80 -0.97", "Se 0.31 -0.31 -2.92", "Ga -3.67 4.22 1.22", "Se -1.76 3.02 2.28", "Se -2.00 3.72 -2.82", "Ga -0.15 -1.75 1.19", "Ga -0.01 -2.07 -1.25", "Se 1.74 -3.05 2.33", "Se 1.86 -3.27 -2.30", "Ga 1.99 1.15 0.96", "Ga 1.80 1.11 -1.50", "Se 3.67 0.04 2.32", "Se 3.83 0.02 -2.37", "Ga -0.02 4.26 1.07", "Ga 0.00 4.29 -1.38", "Se 1.86 3.19 2.26", "Se 2.04 3.37 -2.53", "Ga 3.80 4.35 1.22", "Ga 3.82 4.38 -1.21", "Se -3.75 -0.07 2.52", "Se -3.85 -0.06 -2.39", "Se -1.86 -3.16 2.35", "Se -1.92 -3.23 -2.31"], "top_of_the_path": ["Pt 0.10 2.28 -1.51", "Ga -1.62 0.74 1.31", "Ga -1.83 0.85 -1.17", "Se 0.01 -0.18 -2.85", "Ga -3.73 4.26 1.35", "Se -1.85 3.04 2.42", "Se -1.94 3.40 -2.46", "Ga -0.05 -1.76 1.11", "Ga 0.03 -2.09 -1.33", "Se 1.76 -3.06 2.32", "Se 1.90 -3.29 -2.37", "Ga 1.47 1.08 0.84", "Ga 2.05 0.91 -1.79", "Se 3.54 0.12 2.12", "Se 4.00 -0.16 -2.48", "Ga -0.11 4.44 1.44", "Ga -0.24 4.59 -0.96", "Se 1.79 3.15 2.25", "Se 2.12 3.22 -2.81", "Ga 3.68 4.29 1.13", "Ga 3.72 4.25 -1.31", "Se -3.73 -0.02 2.48", "Se -3.73 0.00 -2.38", "Se -1.81 -3.11 2.30", "Se -1.89 -3.26 -2.34"]}, "notes_on_the_results": {"doubts": ["The path crosses the sheet about 3.7 Å from the defect's middle, and so beside the opening."]}, "run_times": ["relaxation with r²SCAN+rVV10 in our DFT code (4 atoms): 10 s on 8 vCPUs (AMD EPYC).", "starting structures, relaxed by the learned potential PET-MAD-S 1.6 (63 atoms): 33 s on 4 vCPUs (AMD EPYC).", "r²SCAN+rVV10 relaxations in our DFT code, with searches for lower electronic states, 27 runs (63 to 64 atoms): 45 to 455 s each on 16 vCPUs (AMD EPYC).", "a search for resting places and paths, by the learned potential PET-MAD-S 1.6 (64 atoms): 328 s on 8 vCPUs (AMD EPYC).", "r²SCAN+rVV10 climbing elastic band in our DFT code, with a search for lower electronic states at its top (64 atoms): 933 s on 16 vCPUs (AMD EPYC).", "single points in our DFT code, with searches for lower electronic states, by r²SCAN+rVV10, rev-vdW-DF2, RPBE, 6 runs (1 to 64 atoms): 229 to 621 s each on 16 vCPUs (AMD EPYC, Intel Xeon).", "HSE06+rVV10 single point in our DFT code, started from r²SCAN+rVV10's, with searches for lower electronic states, 6 runs (1 to 64 atoms): 28 to 45 s each on one H200.", "single points in our DFT code, with searches for lower electronic states, by r²SCAN+rVV10 (63 atoms): 39 s on 16 vCPUs (AMD EPYC).", "r²SCAN+rVV10 relaxation of the solid metal in our DFT code (1 atoms): 10 s on 8 vCPUs (AMD EPYC)."]}